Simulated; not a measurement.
{"formula": "ZnIn2Te2S2", "space_group": "P1", "property": "Raman spectrum", "method": {"name": "harmonic modes at Γ, from force constants by displacements in r²SCAN+rVV10, and Born charges and Raman tensors by perturbation theory in r²SCAN, with Placzek's formula for a powder's areas at 532 nm and 300 K, off resonance", "program": "The DFT code, with our own scripts for the modes, their symmetries and their areas", "known_error": "In our tests on 40 insulators, half of 110 measured Raman lines were met within 1.4%, and nine in ten within 7%; the line of largest area was the one that is measured strongest in 8 of 10 crystals (whose spectra we took from memory), and no efficiency was set against a measured one."}, "notes": ["Strongest means of largest area. Widths aren't calculated, and a narrow line may stand taller.", "Only a few kinds of bond are examined in naming a mode's motion, so it may also stretch others.", "Stability away from Γ wasn't calculated.", "The values leave out spin–orbit coupling.", "The remaining notes are on the crystal's structure and ground state.", "The gap in r²SCAN+rVV10 is typically 20 to 30% too narrow, by our tests."], "caution": "Some of these results are doubtful; see the notes after them.", "structure": {"cell": {"a": 5.654, "b": 5.936, "c": 7.127, "alpha": 67.29, "beta": 66.62, "gamma": 89.88}, "sites": [["Zn", "1a", 0, 0, 0], ["In", "1a", 0.2737, 0.7733, 0.5093], ["In", "1a", 0.4928, 0.5381, 0.0169], ["Te", "1a", 0.063, 0.1518, 0.2833], ["Te", "1a", 0.8631, 0.3711, 0.7302], ["S", "1a", 0.3731, 0.9038, 0.7688], ["S", "1a", 0.6528, 0.6617, 0.2485]], "relaxed_in": "r²SCAN+rVV10", "starting_structure": "a calculated one from the Open Quantum Materials Database"}, "values": {"lines_allowed_by_symmetry": 18, "strongest_line_cm-1": 142, "strongest_line_percent_of_area": 39, "strongest_line_efficiency_1e-9_per_cm_per_sr": 5800, "total_efficiency_1e-9_per_cm_per_sr": 15000, "lines": [{"frequency_cm-1": 62, "symmetry": "A", "area_percent_of_strongest": 2, "kinetic_energy_and_motion": "Te 49%, In 39%"}, {"frequency_cm-1": 64, "symmetry": "A", "area_percent_of_strongest": 9, "kinetic_energy_and_motion": "In 46%, Te 38%"}, {"frequency_cm-1": 74, "symmetry": "A", "area_percent_of_strongest": 3, "kinetic_energy_and_motion": "In 49%, Zn 21%, Te 21%"}, {"frequency_cm-1": 83, "symmetry": "A", "area_percent_of_strongest": 5, "kinetic_energy_and_motion": "In 36%, Zn 31%, Te 22%"}, {"frequency_cm-1": 86, "symmetry": "A", "area_percent_of_strongest": 45, "kinetic_energy_and_motion": "Te 52%, In 24%, Zn 19%"}, {"frequency_cm-1": 111, "symmetry": "A", "area_percent_of_strongest": 10, "kinetic_energy_and_motion": "In 48%, S 32%"}, {"frequency_cm-1": 142, "symmetry": "A", "area_percent_of_strongest": 100, "kinetic_energy_and_motion": "Te 37%, S 29%, Zn 20%"}, {"frequency_cm-1": 156, "symmetry": "A", "area_percent_of_strongest": 24, "kinetic_energy_and_motion": "Te 60%, In 18%, Zn 18%"}, {"frequency_cm-1": 164, "symmetry": "A", "area_percent_of_strongest": 2, "kinetic_energy_and_motion": "Te 63%, In 30%"}, {"frequency_cm-1": 167, "symmetry": "A", "area_percent_of_strongest": 6, "kinetic_energy_and_motion": "Te 48%, In 48%"}, {"frequency_cm-1": 170, "symmetry": "A", "area_percent_of_strongest": 8, "kinetic_energy_and_motion": "Zn 54%, Te 39%"}, {"frequency_cm-1": 178, "symmetry": "A", "area_percent_of_strongest": 6, "kinetic_energy_and_motion": "In 54%, Te 35%"}, {"frequency_cm-1": 211, "symmetry": "A", "area_percent_of_strongest": 6, "kinetic_energy_and_motion": "S 59%, In 22%, Zn 17%"}, {"frequency_cm-1": 234, "symmetry": "A", "area_percent_of_strongest": 8, "kinetic_energy_and_motion": "S 53%, Zn 25%, In 22%"}, {"frequency_cm-1": 285, "symmetry": "A", "area_percent_of_strongest": 12, "kinetic_energy_and_motion": "S 86%; stretches In–S and Zn–S"}, {"frequency_cm-1": 293, "symmetry": "A", "area_percent_of_strongest": 3, "kinetic_energy_and_motion": "S 85%; stretches In–S and Zn–S"}, {"frequency_cm-1": 299, "symmetry": "A", "area_percent_of_strongest": 2, "kinetic_energy_and_motion": "S 87%; stretches In–S"}, {"frequency_cm-1": 305, "symmetry": "A", "area_percent_of_strongest": 3, "kinetic_energy_and_motion": "S 89%; stretches In–S"}], "optical_modes_by_where_symmetry_allows_them": {"Raman and infrared": "18A"}, "mean_electronic_permittivity": 7.28}, "ground_state": {"method": "r²SCAN+rVV10", "program": "dft", "energy_above_hull_meV_per_atom": 46, "magnetic_order": "none"}, "notes_on_the_results": {"notes": ["In the vibration at 142 cm⁻¹, with the largest move of an atom taken as 0.1 Å, the first-order changes of length include +0.05 to +0.09 Å for Zn–Te (2.64 to 2.66 Å long) and +0.02 to +0.06 Å for In–Te (2.77 to 2.79 Å long).", "For the three strongest lines, the sites with at least 15% of the kinetic energy are: Te2 (20%), Zn (20%), Te1 (17%) and S1 (16%) in the A line at 142 cm⁻¹; Te1 (29%), Te2 (23%), Zn (19%) and In2 (18%) in the A line at 86 cm⁻¹; Te1 (30%), Te2 (29%), Zn (18%) and In2 (16%) in the A line at 156 cm⁻¹. An element's sites are numbered in the structure's order.", "With a least direct gap of only 1.38 eV in r²SCAN+rVV10, the Raman strengths are rough, and in our test a gap of 1.2 eV gave ZnO the wrong strongest line. They grow fast as a gap narrows, so any error in the gap shows in them, and a laser of 2.33 eV that is near the real gap, or above it, gives other strengths, by resonance.", "Polar modes are given at their transverse frequencies, with only the Raman area that is scattered within about 15 cm⁻¹ of those. Their longitudinal and oblique waves scatter at other frequencies, up to 327 cm⁻¹, and are left out of the lines, the total and the shares."]}, "run_times": {"this_property": ["r²SCAN+rVV10 finite-difference Γ-point phonons with their ground state (7 atoms, 150 k-points): 4.3 min on 16 vCPUs (Intel Xeon).", "r²SCAN DFPT permittivity and Born charges with their ground state (7 atoms, 150 k-points, 378-point k-mesh for the density and further k-points of its own for the field's response): 1.9 min on 16 vCPUs (AMD EPYC).", "r²SCAN DFPT Raman tensors and χ⁽²⁾ with their ground state (7 atoms, 4×4×4 k-mesh, 720-point k-mesh for the density and further k-points of its own for the field's response): 26 min on 16 vCPUs (Intel Xeon).", "Together these used 8.6 vCPU-hours."]}}